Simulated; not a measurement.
{"formula": "GdTaO4", "space_group": "Cmc2_1", "property": "magnetic ground state among collinear orders", "method": {"name": "r²SCAN", "program": "our DFT code", "known_error": "On compounds whose moments are Gd's in our tests, it told rightly whether a magnet has a net moment or is an antiferromagnet in 74 of 88, and gave a net moment to 14 of the 68 antiferromagnets. Its competing phases and elements may have used one too. Put on one zero, their energies agreed within 0.13 meV per atom in nine of ten, but about one magnetic run in fifty ended in another state."}, "notes": ["The moments are spins alone, and a site's is that within a sphere whose radius is about 0.4 of its atom's shortest bond.", "The values with spin–orbit coupling rest on a further run, with no atom moved and the spins started along c. All the others leave it out.", "In a wide-gap oxide of Ti, V, Nb, Ta, Mo or W, the gap in r²SCAN is typically 0 to 15% below the measured edge of absorption, by our tests."], "caution": "Some of these results are doubtful; see the notes after them.", "structure": {"cell": {"a": 3.88, "b": 14.958, "c": 5.468}, "sites": [["Gd", "4a", 0, 0.1865, 0], ["Ta", "4a", 0, 0.4152, 0.0564], ["O", "4a", 0, 0.0949, 0.6039], ["O", "4a", 0, 0.2995, 0.2739], ["O", "4a", 0, 0.3341, 0.7835], ["O", "4a", 0, 0.473, 0.398]], "relaxed_in": "r²SCAN", "starting_structure": "a calculated one from the Alexandria database"}, "values": {"magnetic_order": "antiferromagnetic", "kind_of_order_is_decided_in_this_method": true, "net_moment_μB_per_formula_unit": 0.0, "site_moments_μB": {"Gd": [6.85, -6.85]}, "with_spin_orbit": {"sizes_of_spin_moments_μB": {"Gd": 6.82}}, "without_it_on_the_same_k_points": {"sizes_of_spin_moments_μB": {"Gd": 6.85}}, "list_of_orders": [{"order": "spins opposed in all of the Gd–Gd pairs at 3.85 Å, none at 3.88 Å and none at 6.21 Å", "energy_meV_per_magnetic_atom": -1.0}, {"order": "the ground state's order (spins opposed in all of the Gd–Gd pairs at 3.85 Å, none at 3.88 Å and all at 6.21 Å)", "energy_meV_per_magnetic_atom": -1.0}, {"order": "spins opposed in half of the Gd–Gd pairs at 3.85 Å, all at 3.88 Å and half at 6.21 Å", "energy_meV_per_magnetic_atom": -0.9}, {"order": "spins opposed in half of the Gd–Gd pairs at 3.85 Å, all at 3.88 Å and all at 6.21 Å", "energy_meV_per_magnetic_atom": -0.9}, {"order": "parallel spins", "energy_meV_per_magnetic_atom": 0}]}, "measured": ["Measured on GdTaO4 (C2/c): saturation moment per atom 1.147 μB (powder, saturating magnetisation at 2 K and 9 T)."], "ground_state": {"method": "r²SCAN", "program": "our DFT code", "energy_above_hull_meV_per_atom": 70}, "repeats": [{"of": "relaxation and ground state", "report": ["VASP relaxed GdTaO₄ again in r²SCAN, from our DFT code's structure but with its own starting spins, with VASP's own PAW files and energies of the elements. Our DFT code's values are in brackets.", "It has space group Cmc2_1, with a = 3.882 Å (3.880 Å), b = 14.958 Å (14.958 Å), c = 5.465 Å (5.468 Å), and no atom shifted by more than 0.004 Å within the cell.", "Formation energy: −3.450 eV per atom (−3.442).", "Volume: 13.22 Å³ per atom (13.22).", "Gap: 3.88 eV (3.99).", "Net moment: 7.00 μB per formula unit (0.00).", "Largest site moment: 6.85 μB (6.85).", "Magnetism: undecided, since the lowest states are too close to rank with confidence. One has opposed spins and no net moment, and the results here are for another, which is ferromagnetic, with a net moment of 7.00 μB per formula unit (μ₀M = 1.028 T). The moments within atomic spheres, whose radii are about 0.4 of each atom's shortest bond and so grow with it, are Gd 6.85 μB.", "No state is clearly lower than this one, of those found from eight collinear starts. On the structure relaxed from parallel spins, rougher runs with fewer k-points give the states these energies in meV per Gd, by the share of Gd–Gd pairs that are opposed: half at 3.85 Å and all at 6.21 Å, −4.9; half at 3.85 Å and none at 6.21 Å, −4.9; all at 3.85 Å and none at 6.21 Å, −1.9; all at 3.85 Å and all at 6.21 Å, −1.0; parallel, 0. With the full k-points, and relaxed only where that promised a gain, the best other state lies 1.0 meV per Gd lower. That is within these runs' error, and here parallel spins are shown. The gap depends on the order: in r²SCAN and on the same k-points, the other state, with opposed spins and no net moment, has a gap that is 0.10 eV wider. The list leaves out further states, from −0.9 up."], "run_times": {"this_calculation": ["VASP, r²SCAN single point, 8 runs (spin-polarised, light settings): from 3.1 min (12 atoms, 36 k-points) to 17 min (24 atoms, 24 k-points) on 4 vCPUs, summing to 85 min.", "VASP, r²SCAN single point, 4 runs (spin-polarised): from 3.9 min (12 atoms, 120 k-points) to 18 min (24 atoms, 60 k-points) on 16 vCPUs, summing to 42 min.", "The learned potential PET-OMat, finite-difference Hessian to precondition DFT's relaxation (12 atoms): 15 s on 4 vCPUs (AMD EPYC).", "VASP, r²SCAN relaxation (12 atoms, 36 k-points, spin-polarised, 2 steps): 3.5 min on 16 vCPUs (Intel Xeon).", "VASP, r²SCAN single point with band energies (12 atoms, 120 k-points, bands at 168 k-points, spin-polarised): 10 min on 16 vCPUs (Intel Xeon).", "Together these used 20 vCPU-hours."]}}], "notes_on_the_results": {"notes": ["By their coarse meshes of k-points, the list's energies can be several meV off.", "The crystal lies 70 meV per atom above another structure of this formula, one from the Materials Project in space group P2/c.", "Spins are opposed in all of the Gd–Gd pairs at 3.85 Å and in none at 3.88 Å. The spins form alternating (001) layers, 2.7 Å apart.", "This is the lowest state found from eight collinear starts. The list's distances and energies, per Gd, are from rougher runs with fewer k-points, on the structure relaxed from parallel spins. With the full k-points, and relaxed only where that promised a gain, this state lies 1.0 meV per Gd below parallel spins. Relaxing this order promised next to no gain, so its structure is the one to which the parallel start relaxed. The list leaves out further states, from −0.9 up."]}}